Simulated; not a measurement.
{"formula": "K2Ga3", "space_group": "I4/mmm", "property": "large polarons", "method": {"name": "r²SCAN, by Fröhlich's model and Feynman's solution of it, from the band masses, the Born charges and the vibrations at Γ", "program": "dft", "known_error": "In our tests on six simple semiconductors and halides, the electrons' coupling lay within 20% of the value that follows from measurements in five (listed by Devreese, arXiv:cond-mat/0004497) and was half of it in CuCl (whose measured phonon we took from memory), and holes, edges of d or f bands and compounds of Pb, Bi or Po weren't tested."}, "notes": ["Masses are in electron masses, at the polar phonons' energy from each band edge, and α is the Fröhlich coupling. The model leaves out short-range forces, which can trap a carrier whatever its α.", "Here k is in the reciprocal vectors of the cell that is given."], "caution": "Some of these results are doubtful; see the notes after them.", "values": {"electron_frohlich_coupling": null, "electron_polaron_binding_meV": null, "electron_polaron_mass_m_e": null, "hole_frohlich_coupling": null, "hole_polaron_binding_meV": null, "hole_polaron_mass_m_e": null, "mean_longitudinal_polar_phonon_meV": 13}, "structure": {"cell": {"a": 6.1, "c": 14.677}, "sites": [["K", "4d", 0, 0.5, 0.25], ["K", "4e", 0, 0, 0.3907], ["Ga", "4e", 0, 0, 0.1387], ["Ga", "8i", 0.2943, 0, 0]], "relaxed_in": "r²SCAN", "starting_structure": "a calculated one from the Materials Project"}, "ground_state": {"method": "r²SCAN", "program": "dft", "energy_above_hull_meV_per_atom": 0, "magnetic_order": "none"}, "notes_on_the_results": {"notes": ["ε∞ is 15.00 and ε₀ is 18.8, and 1/ε∞ − 1/ε₀, as a mean over directions, is 0.0141. The longitudinal polar modes that screen most lie at about 13 meV.", "Electrons, at a point near k = (0.41, 0.41, 1): the conductivity mass is 0.28, and α uses ⟨√m⟩² = 0.28. Summed over the polar modes, α is 0.24, and with a mean phonon of 13 meV the length √(ħ/2mω) is 32.3 Å. The polaron is bound by 3.2 meV, and its mass is 0.29. None of these numbers for the electrons counts as a value, since in r²SCAN another valley at Γ, or a flat stretch of the band, lies within 0.05 eV of their edge, and the model leaves that out.", "Holes, at the zone-boundary point k = (0.5, 0.5, 0.5): the conductivity mass is 0.86, and α uses ⟨√m⟩² = 0.92. Summed over the polar modes, α is 0.46, and with a mean phonon of 13 meV the length √(ħ/2mω) is 17.9 Å. The polaron is bound by 6.0 meV, and its mass is 0.93. None of these numbers for the holes counts as a value, since in r²SCAN another valley at a point near k = (0.34, 0.34, 0), or a flat stretch of the band, lies within 0.05 eV of their edge, and the model leaves that out.", "With so narrow a calculated gap, ε∞ and a light band's mass can be far off, and the polarons' values with them.", "The remaining notes are on the crystal's structure and ground state.", "At its size, the gap in r²SCAN is typically 20 to 40% too narrow, by our tests, and can be under half the real one."]}, "run_times": {"this_property": ["r²SCAN DFPT Γ-point phonons, permittivity and Born charges with their ground state (10 atoms, 147 k-points, 12×12×12 k-mesh for the density and further k-points of its own for the field's response): 3.6 min on 16 vCPUs (AMD EPYC).", "r²SCAN single point with band energies (10 atoms, 75 k-points, bands at 91 k-points): 13 s on 16 vCPUs (Intel Xeon).", "r²SCAN single point with band energies, 7 runs (10 atoms, 75 k-points): from 8 s (bands at 1 k-point) to 22 s (bands at 49 k-points) on 4 vCPUs (Intel Xeon), summing to 77 s.", "Together these used 66 vCPU-minutes."]}}